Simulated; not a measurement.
{"formula": "Sn7GeO16", "space_group": "Immm", "property": "point defect", "of": {"defect": "interstitial O"}, "method": {"name": "r²SCAN supercell at one k-point, searched from several starting structures in PBEsol, corrected for its size, and set against HSE06's band edges", "program": "VASP 6.6.1, with our DFT code for the band edges and the permittivity, and pydefect 0.10.1 for the correction", "known_error": "This sort of defect wasn't checked systematically, but donors' levels deeper than 0.1 eV were 0.4 eV from measured ones on average, and anion vacancies' 0.6 eV; formation energies were 0.5 eV off for Schottky and Frenkel pairs, nearly all in halides, and a like calculation of neutral oxygen vacancies was 0.8 eV off."}, "notes": ["Charges from 0 to −2 were calculated, in a supercell of 120 atoms whose images lie 12.3 Å apart. There, at one mean-value k-point, away from Γ, VASP relaxed nine defect structures with PBEsol, and then, with r²SCAN, the best at each charge that the defect held. A relaxation stops, often at its first step in the second functional, once it is predicted to gain under 4 meV more in the first or 8 meV in the second, and that gain is counted. One that runs out of steps may have up to 50 meV left. The size correction (after Kumagai and Oba) uses a static permittivity of 9.9 to 13.1 by axis.", "O₂ is taken as no richer than at 1000 K and 1 bar, and all else is at 0 K.", "Only its likeliest places were calculated, so a lower one may have been missed. Only the nearest neighbours are listed, so longer bonds may be left out. HSE06 often makes so wide a gap too narrow, by a few tenths of an eV or, in the widest, by over 2 eV, so levels may lie further from one edge or both than is given, and one just inside the true gap may be missed. The edges' error also passes into the formation energies of charged states, and of those with a shallow or localised carrier.", "The remaining notes are on the crystal's structure and ground state.", "The gap of an oxide of Zn, Cd, In or tetravalent Sn in r²SCAN is often half the real one."], "values": {"host_band_gap_eV": 2.84, "stable_charges": [0], "further_charges_may_be_stable": true, "transition_levels": [], "formation_energy_with_fermi_level_at_valence_band_top_eV": {"0": 3.48, "-1": 6.78, "-2": 9.65}, "formation_energy_with_fermi_level_in_mid_gap_eV": 3.48, "growth_for_these_energies": {"favours_the_defect": "most", "chemical_potentials_from_elements_at_0_K_eV": {"O": -1.1}, "in_equilibrium_with": ["the phases into which the crystal would decompose, in its place", "O₂ gas at 1000 K and 1 bar"]}, "opposite_growth": {"chemical_potentials_from_elements_at_0_K_eV": {"O": -2.73}, "in_equilibrium_with": ["the phases into which the crystal would decompose, in its place", "elemental Ge", "solid SnO₂ from the Materials Project"], "adds_to_formation_energy_eV": 1.63}}, "structure": {"cell": {"a": 6.671, "b": 6.682, "c": 12.634}, "sites": [["Sn", "2a", 0, 0, 0], ["Sn", "4i", 0, 0, 0.2544], ["Sn", "4j", 0.5, 0, 0.1233], ["Sn", "4j", 0.5, 0, 0.3765], ["Ge", "2c", 0.5, 0.5, 0], ["O", "4e", 0.3035, 0, 0], ["O", "4f", 0.2051, 0.5, 0], ["O", "8l", 0, 0.1872, 0.3849], ["O", "8l", 0, 0.1944, 0.1268], ["O", "8m", 0.3064, 0, 0.2491]], "relaxed_in": "r²SCAN", "starting_structure": "an ordered model of a disordered alloy, made by putting other elements into a structure from the Materials Project or the Crystallography Open Database and relaxing it with the learned potential PET-OMat"}, "ground_state": {"method": "r²SCAN", "program": "our DFT code", "energy_above_hull_meV_per_atom": 20, "magnetic_order": "none"}, "notes_on_the_results": {"notes": ["Aligned by the mean electrostatic potential, HSE06's valence-band top lies 0.90 eV below r²SCAN's, and its conduction-band bottom 0.17 eV above r²SCAN's, whose gap is 1.76 eV with the supercell's settings. These values leave out spin–orbit coupling, which hardly changes the ground state's gap. Unless it is said below, a deep level stays put while those edges move, so its depth changes by that edge's shift.", "The defect is neutral at every Fermi level, with no level in the gap. No negative state was found to be stable in the gap (though the crossing (0/−1) lies only 0.46 eV inside the conduction band).", "At a charge of 0, it has 1 O at 1.50 Å, and one O atom has moved 0.7 Å away from it.", "At a charge of −2 it or the atoms near it can rearrange, but the best such structure that was found misses being stable by 0.50 eV where it comes nearest: it has 4 Sn at 2.22 to 2.33 Å and 4 O at 2.43 Å.", "These energies put the crystal 20 meV per atom above its competing phases of other formulas, which is within the functional's error, so it is taken as level with them, which narrows the chemical potentials' range or fixes them. From its element at 0 K, whatever else that would form, it costs 1.10 eV less.", "No run was made at a positive charge, since the search stops where PBEsol shows no level of the defect's own for more holes, so such a state isn't ruled out."]}, "run_times": {"this_property": ["Our DFT code, r²SCAN single point (24 atoms, 32 k-points): 11 s on 4 vCPUs (AMD EPYC).", "Our DFT code, HSE06 single point (24 atoms, 32 k-points): 51 s on 16 vCPUs (AMD EPYC).", "Our DFT code, r²SCAN single point with band energies (24 atoms, 75 k-points, bands at 4 k-points): 14 s on 4 vCPUs (AMD EPYC).", "Our DFT code, r²SCAN DFPT Γ-point phonons, permittivity and Born charges with their ground state (24 atoms, 72 k-points, further k-points of its own for the field's response): 2.2 min on 16 vCPUs (AMD EPYC).", "pydefect, finite-size charge corrections, 6 runs: 2 to 4 s each on 4 vCPUs (AMD EPYC), summing to 19 s.", "Its runs, timed or not, include those on the perfect crystal, and any on an element, but not those behind its hull of competing phases."]}}